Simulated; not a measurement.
{"title": "BH₃(g) → BH₂* + H*, at the two atoms of one dimer (bare Si and bare Si) on Si(001)-2×1, calculated in a cell of four dimers", "sort": "dissociative adsorption", "process": "epitaxy on Si from the vapour, or its doping, pretreatment or contamination", "equation": "BH₃(g) → BH₂* + H*", "surface": "Si(001)-2×1, calculated in a cell of four dimers: rows of dimers, four to a cell. It is clean. The site is the two atoms of one dimer (Si and Si), which are bare. In the equation, * marks a group on the surface.", "molecules": ["borane"], "series": [{"series": "dissociative adsorption, as the face changes (reaction: BH₃(g) → BH₂* + H*; crystal: Si; cover of the other sites: none)", "what_changes": "the face", "here": "(001)-2×1 in a cell of four dimers, at the two atoms of one dimer (bare Si and bare Si)"}, {"series": "dissociative adsorption, as the reaction changes (crystal: Si; face: (001)-2×1 in a cell of four dimers; cover of the other sites: none; at the two atoms of one dimer (bare Si and bare Si))", "what_changes": "the reaction", "here": "BH₃(g) → BH₂* + H*"}], "method": {"slab": "The slab has 7 atomic layers, and was built at the bulk's r²SCAN+rVV10 lattice constants. Its lowest two layers are held, as is the underside's ending of H. The top's reconstruction and cover were chosen, and weren't tested against others. For this record DFT relaxed all but the 32 held atoms of the slab's 72 (Si₅₆H₁₆), in a periodic cell of 10.87 by 10.87 Å at 90° (1.18 nm²) that is 25 Å high.", "dft": "Plane-wave PAW DFT in our DFT code, with a cutoff of 510 eV (around which the plane waves fade out), a 2×2 mesh of k-points shifted from Γ by 0.5 and 0.5 of a step, Gaussian smearing of 0.02 eV and a dipole correction. Each gas is one molecule in a box, at the same cutoff. Structures were converged on r²SCAN+rVV10's own forces, to 0.03 eV/Å unless a doubt says otherwise, by our optimiser, in which a learned potential only chooses the next point. Each energy is then a single point with a search for lower electronic states, magnetic ones included. The values in HSE06-D3(BJ), rev-vdW-DF2 and RPBE are such single points on r²SCAN+rVV10's structures, and not those methods' own minima or saddles. RPBE has no dispersion term, so can put a state that dispersion binds, as it does a large adsorbed molecule, far too high.", "search": "Paths were searched with the potential PET-MAD (PET-MAD-S 1.6, learned from r²SCAN without spin), with D3(BJ) added. From 2 choices of reacting atoms it relaxed 218 poses with the bonds half made, tried to climb from 30 of them to saddles, and drove the bonds from 20 other starts, and found 19 paths, repeats included. Some of those tries were on this slab with its other bare atoms of group IV capped by H, since the potential can let them catch the fragments. A saddle from there was only a first guess on the bare slab. 3 of the lowest paths were then tried in DFT. The record gives one that runs downhill from the gas if there is one, and otherwise the lowest, preferring those without side reactions. Each saddle has a negative curvature in DFT, and was followed down on both sides. A lower path, or another reaction altogether, may exist. Any barrier between the gas and the path's start wasn't searched for in DFT.", "zero_point_terms": "They are harmonic, from the vibrations of 10 atoms at and around the reacting bonds, with all the others held. Each is for r²SCAN+rVV10's own states, and needn't suit a method whose value is between others.", "warnings": "The optimiser's points go through the program's interface for dynamics, which can warn of a trajectory's energy whenever the search jumps to an unrelated structure. A real change of electronic state at a given structure shows against its single point, and is then listed as a doubt."}, "known_errors": ["This sort of step missed our check against measurements. Against 3 measured activation energies of hydrides' and HCl's sticking on Si(001) and Ge(001), with zero-point terms added and the lowest of our mechanisms for each, r²SCAN+rVV10 was off by 0.33 eV on average (98% of their mean size), and too low in each. On the same structures the error was 0.26 eV (77%) in HSE06-D3(BJ), 0.21 eV (62%) in rev-vdW-DF2, 0.19 eV (57%) in RPBE. An apparent activation energy of sticking is only a rough measure of the saddle's energy from the gas.", "In 94 random steps of this kind, a second search with two to four times the tries found a path more than 0.1 eV lower, or one with no barrier, in 6, where barriers averaged 1.0 eV. Six slower ones hadn't ended, and neither search can find a mechanism that wasn't among its routes.", "On our structures, mostly of non-metals, VASP's single points repeated 133 of r²SCAN+rVV10's barriers to 0.008 eV on average (1% of their mean size), and 159 reaction energies to 0.012 eV (1%). A finer k-mesh moved such values by under 0.01 eV on average (under 1%), and by 0.17 eV at most.", "Energies are electronic ones, extrapolated to no smearing, with no zero-point, thermal or entropy terms and no spin–orbit coupling. They hold for this slab and coverage, and the slab's size wasn't varied for this case."], "doubts": ["Some of these results are doubtful; see the notes after them."], "reacting_bonds": {"site_and_mechanism": "BH₂ goes to a surface Si atom and H to the other", "bonds_to_form": ["B73–Si8", "H74–Si6"], "bonds_to_break": ["B73–H74"]}, "outcome": "One saddle was found on the path.", "values": [{"quantity": "barrier", "definition": "The energy of the saddle less that of the path's start.", "eV": {"r²SCAN+rVV10": 0.08, "HSE06-D3(BJ)": 0.08, "rev-vdW-DF2": 0.06, "RPBE": 0.07}, "agreement": "The slab's 3 methods with dispersion span 0.02 eV.", "zero_point_term_to_add_eV": {"r²SCAN+rVV10": -0.05}}, {"quantity": "saddle's energy from the gas", "definition": "The energy of the saddle less that of the reactants apart. It's negative where the saddle lies below the gas's level.", "eV": {"r²SCAN+rVV10": -2.12, "HSE06-D3(BJ)": -2.06, "rev-vdW-DF2": -1.89, "RPBE": -1.57}, "agreement": "The slab's 3 methods with dispersion agree on the sign, and span 0.23 eV, or 11% of r²SCAN+rVV10's value. RPBE, without dispersion, has the same sign as r²SCAN+rVV10.", "zero_point_term_to_add_eV": {"r²SCAN+rVV10": 0.06}}, {"quantity": "reverse barrier", "definition": "The energy of the saddle less that of the path's end.", "eV": {"r²SCAN+rVV10": 0.03, "HSE06-D3(BJ)": 0.02, "rev-vdW-DF2": 0.04, "RPBE": 0.04}, "agreement": "The slab's 3 methods with dispersion span 0.02 eV.", "zero_point_term_to_add_eV": {"r²SCAN+rVV10": -0.01}}, {"quantity": "adsorption energy", "definition": "The energy of the path's start less that of the reactants apart. It's negative where the gas binds. In that state Si8–B73 formed already, though none of the step's bonds has parted. Only places near the reacting sites were searched.", "eV": {"r²SCAN+rVV10": -2.19, "HSE06-D3(BJ)": -2.14, "rev-vdW-DF2": -1.96, "RPBE": -1.64}, "agreement": "The slab's 3 methods with dispersion agree on the sign, and span 0.23 eV, or 11% of r²SCAN+rVV10's value. RPBE, without dispersion, has the same sign as r²SCAN+rVV10.", "zero_point_term_to_add_eV": {"r²SCAN+rVV10": 0.1}}, {"quantity": "reaction energy", "definition": "The energy of the path's end less that of the reactants apart. It's negative where the step releases energy. The product is the minimum in which this path ends, and may not be the lowest.", "eV": {"r²SCAN+rVV10": -2.15, "HSE06-D3(BJ)": -2.08, "rev-vdW-DF2": -1.93, "RPBE": -1.61}, "agreement": "The slab's 3 methods with dispersion agree on the sign, and span 0.22 eV, or 10% of r²SCAN+rVV10's value. RPBE, without dispersion, has the same sign as r²SCAN+rVV10.", "zero_point_term_to_add_eV": {"r²SCAN+rVV10": 0.07}}, {"quantity": "reaction energy to the lowest product found", "definition": "The same equation's energy, to the lowest product of a separate search over sites and conformers, which a learned potential proposed and DFT relaxed. No path to that product was calculated. This case's series take this value. Its route or site, before it relaxed: BH₂ goes to a surface Si atom and H to the other. In it Si6 is bonded to H74, Si12, Si13 and Si8; Si8 is bonded to B73, Si16, Si6 and Si14; B73 is bonded to H75, H76, Si8, Si14 and Si5; H74 is bonded to Si6.", "eV": {"r²SCAN+rVV10": -2.49, "HSE06-D3(BJ)": -2.37, "rev-vdW-DF2": -2.25, "RPBE": -1.85}, "agreement": "The slab's 3 methods with dispersion agree on the sign, and span 0.24 eV, or 10% of r²SCAN+rVV10's value. RPBE, without dispersion, has the same sign as r²SCAN+rVV10."}], "notes": ["No rate is given, since the barrier or the vibrations that were calculated don't support one.", "HSE06-D3(BJ)'s values are less sure, since the program warned of the surface before the step, the path's start, the saddle and the path's end (dispersion reference change)."], "states": {"about": "All of these are r²SCAN+rVV10's, unless a key names another method. An atom's number is its place in the cell, and a bonded neighbour is any atom within about 1.3 times the sum of the covalent radii, which at a saddle can be a mere contact. Energies count from the surface before the step, with any arriving gas far away. An imaginary wavenumber is from DFT's curvature along a direction that the optimiser's model gave, so its size is a lower limit. Stiff vibrations are the harmonic ones above 1300 cm⁻¹, of the atoms around the reacting bonds alone. Bader's charges are left out where their basins were doubtful, and on a slab with covalent bonds between like atoms, where their signs can mislead. Löwdin's are on another scale, and are too positive by the electrons that their orbitals miss, as their mean shows. A slab's gap and edges are those of the whole thin slab at its k-points, surface states and underside included, so they aren't the material's own. Those points omit Γ, so they can overstate even the slab's gap, and serve only to compare states. Where a molecule has no bound empty level, its LUMO is a state of its box. The dipole is the whole cell's, and is positive where its positive end is on top.", "in_order": [{"state": "the surface before the step", "is": "a minimum", "bonded_neighbours_Å": {"Si6": "Si13 2.33, Si12 2.33, Si8 2.34", "Si8": "Si6 2.34, Si14 2.38, Si16 2.38"}, "loewdin_charges_e": {"Si6": 0.24, "Si8": -0.12, "mean of all atoms": 0.04}, "gap_eV": {"r²SCAN+rVV10": 0.45, "HSE06-D3(BJ)": 0.8}, "band_edges_from_the_vacuum_eV": {"r²SCAN+rVV10": {"highest_filled": -5.34, "lowest_empty": -4.9}, "HSE06-D3(BJ)": {"highest_filled": -5.5, "lowest_empty": -4.7}}, "dipole_e_Å": -0.16}, {"state": "the arriving gas", "is": "a molecule of BH₃", "lengths_Å": {"B73–H74": 1.19}, "stiff_vibrations_per_cm": [2560, 2691, 2692], "bonded_neighbours_Å": {"B73": "H75 1.19, H76 1.19, H74 1.19", "H74": "B73 1.19"}, "loewdin_charges_e": {"B73": 0.02, "H74": 0.06, "mean of all atoms": 0.05}, "homo_lumo_gap_eV": {"r²SCAN+rVV10": 6.27, "HSE06-D3(BJ)": 7.17}}, {"state": "the path's start", "is": "a minimum", "energy_eV": -2.19, "lengths_Å": {"B73–Si8": 2.03, "H74–Si6": 1.61, "B73–H74": 1.42}, "stiff_vibrations_per_cm": [1306, 1714, 2533, 2628], "bonded_neighbours_Å": {"Si6": "H74 1.61, B73 2.28, Si12 2.35, Si13 2.35, Si8 2.36", "Si8": "B73 2.03, Si16 2.34, Si14 2.34, Si6 2.36", "B73": "H75 1.20, H76 1.20, H74 1.42, Si8 2.03, Si6 2.28", "H74": "B73 1.42, Si6 1.61"}, "loewdin_charges_e": {"Si6": 0.3, "Si8": 0.16, "B73": -0.47, "H74": 0.09, "mean of all atoms": 0.04}, "gap_eV": {"r²SCAN+rVV10": 0.58, "HSE06-D3(BJ)": 0.95}, "dipole_e_Å": -0.2, "other_bonds_since_the_reactants": "Si6–B73 formed"}, {"state": "the saddle", "is": "a saddle", "energy_eV": -2.12, "lengths_Å": {"B73–Si8": 1.97, "H74–Si6": 1.52, "B73–H74": 1.93}, "angles_deg": {"H74–B73–Si8": 103, "B73–H74–Si6": 91}, "imaginary_wavenumber_per_cm": 282, "stiff_vibrations_per_cm": [2020, 2561, 2660], "bonded_neighbours_Å": {"Si6": "H74 1.52, Si12 2.35, Si13 2.35, Si8 2.43, B73 2.48", "Si8": "B73 1.97, Si14 2.35, Si16 2.35, Si6 2.43", "B73": "H75 1.19, H76 1.19, Si8 1.97, Si6 2.48", "H74": "Si6 1.52"}, "loewdin_charges_e": {"Si6": 0.22, "Si8": 0.19, "B73": -0.34, "H74": 0.02, "mean of all atoms": 0.04}, "gap_eV": {"r²SCAN+rVV10": 0.62, "HSE06-D3(BJ)": 0.99}, "dipole_e_Å": -0.18}, {"state": "the path's end", "is": "a minimum", "energy_eV": -2.15, "lengths_Å": {"B73–Si8": 1.95, "H74–Si6": 1.5, "B73–H74": 2.55}, "stiff_vibrations_per_cm": [2131, 2568, 2664], "bonded_neighbours_Å": {"Si6": "H74 1.50, Si12 2.36, Si13 2.36, Si8 2.47", "Si8": "B73 1.95, Si16 2.35, Si14 2.35, Si6 2.47", "B73": "H76 1.19, H75 1.19, Si8 1.95", "H74": "Si6 1.50"}, "loewdin_charges_e": {"Si6": 0.19, "Si8": 0.21, "B73": -0.27, "H74": -0.02, "mean of all atoms": 0.04}, "gap_eV": {"r²SCAN+rVV10": 0.62, "HSE06-D3(BJ)": 0.98}, "dipole_e_Å": -0.16}]}, "structures": {"about": "Positions in Å of the reacting groups and the atoms that hold them, with the vacuum along +z. The slab is periodic in its plane, so two bonded atoms may be printed a cell apart. The minima and saddles are r²SCAN+rVV10's.", "the path's start": "Si6 5.99 5.99 14.75; Si8 7.65 7.65 15.00; Si12 6.97 4.08 13.79; Si13 4.08 6.97 13.79; Si14 9.42 6.73 13.76; Si16 6.73 9.42 13.77; B73 6.85 6.85 16.68; H74 5.87 5.87 16.35; H75 7.58 6.13 17.28; H76 6.11 7.60 17.26", "the saddle": "Si6 5.93 5.93 14.87; Si8 7.64 7.64 14.99; Si12 6.96 4.10 13.80; Si13 4.10 6.96 13.80; Si14 9.42 6.73 13.76; Si16 6.72 9.42 13.76; B73 7.05 7.05 16.77; H74 5.72 5.72 16.36; H75 7.68 6.21 17.33; H76 6.21 7.68 17.33", "the path's end": "Si6 5.90 5.90 14.95; Si8 7.64 7.64 14.99; Si12 6.94 4.12 13.79; Si13 4.12 6.94 13.79; Si14 9.42 6.73 13.75; Si16 6.72 9.42 13.75; B73 7.30 7.29 16.87; H74 5.53 5.53 16.35; H75 7.89 6.42 17.43; H76 6.42 7.88 17.43"}, "notes_on_the_results": {"doubts": ["The program warned of the lowest product in HSE06-D3(BJ) (dispersion reference change)."]}, "run_times": ["relaxations with the learned potential PET-MAD and D3(BJ) (72 atoms): 24 s on 8 vCPUs (AMD EPYC).", "r²SCAN+rVV10 relaxation in our DFT code, with the learned potential PET-MAD choosing the steps, 8 runs (72 to 76 atoms): 43 to 195 s each on 16 vCPUs (AMD EPYC, Intel Xeon).", "r²SCAN+rVV10 single point in our DFT code, with a search for lower electronic states, 11 runs (72 to 76 atoms): 70 to 120 s each on 16 vCPUs (AMD EPYC).", "search for the step's paths with the learned potential PET-MAD and D3(BJ), 2 runs (76 to 82 atoms): 880 to 1,636 s each on 16 vCPUs (AMD EPYC).", "r²SCAN+rVV10 relaxation of a molecule in our DFT code, with the learned potential PET-MAD choosing the steps (4 atoms): 18 s on 8 vCPUs (AMD EPYC).", "r²SCAN+rVV10 single point of a molecule in our DFT code, with a search for lower electronic states (4 atoms): 20 s on 8 vCPUs (AMD EPYC).", "r²SCAN+rVV10 search for saddles and their ends in our DFT code, with the learned potential PET-MAD choosing the steps (76 atoms): 379 s on 16 vCPUs (AMD EPYC).", "search for the lowest product with the learned potential PET-MAD and D3(BJ) (76 atoms): 153 s on 16 vCPUs (Intel Xeon).", "rev-vdW-DF2 single point in our DFT code, with a search for lower electronic states, 2 runs (72 to 76 atoms): 71 to 106 s each on 16 vCPUs (AMD EPYC 9755, Intel Xeon).", "RPBE single point in our DFT code, with a search for lower electronic states, 2 runs (72 to 76 atoms): 53 to 77 s each on 16 vCPUs (AMD EPYC, AMD EPYC 9755).", "HSE06-D3(BJ) single point in our DFT code, with a search for lower electronic states (76 atoms): 21 s on one H100.", "rev-vdW-DF2 single point of a molecule in our DFT code, with a search for lower electronic states (4 atoms): 9 s on 8 vCPUs (AMD EPYC).", "RPBE single point of a molecule in our DFT code, with a search for lower electronic states (4 atoms): 6 s on 8 vCPUs (AMD EPYC).", "HSE06-D3(BJ) single point of a molecule in our DFT code, with a search for lower electronic states (4 atoms): 12 s on 8 vCPUs (AMD EPYC).", "HSE06-D3(BJ) single point in our DFT code, with a search for lower electronic states (72 atoms): 19 s on one H200.", "rev-vdW-DF2 single points on 3 structures in our DFT code, with a search for lower electronic states (76 atoms): 203 s on 16 vCPUs (AMD EPYC).", "RPBE single points on 3 structures in our DFT code, with a search for lower electronic states (76 atoms): 151 s on 16 vCPUs (AMD EPYC).", "HSE06-D3(BJ) single points on 3 structures in our DFT code, with a search for lower electronic states (76 atoms): 53 s on one H200.", "r²SCAN+rVV10 force constants by finite differences in our DFT code, 4 runs (72 to 76 atoms): 266 to 457 s each on 16 vCPUs (AMD EPYC).", "r²SCAN+rVV10 force constants by finite differences in our DFT code (4 atoms): 39 s on 8 vCPUs (AMD EPYC)."]}